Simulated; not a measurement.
{"formula": "AcGaWO6", "space_group": "P312", "property": "Bader charges", "method": {"name": "r²SCAN, with Bader's analysis of the density", "program": "our DFT code", "known_error": "In our tests on over 100 crystals, our DFT code's and VASP's mean charges of an element differed by 0.01 e in the median, and by about 0.3 e at most, in perchlorates, where our DFT code's match a calculation with all the electrons."}, "notes": ["A Bader charge is not an oxidation state: in a salt it's usually smaller, and in an alloy it also counts how the atoms share the space.", "Our own script averages the atoms' charges, and gives any maximum of the density on a bond between two like atoms of a non-metal or metalloid to those atoms.", "The values leave out spin–orbit coupling.", "The remaining notes are on the crystal's structure and ground state.", "In a wide-gap oxide of Ti, V, Nb, Ta, Mo or W, the gap in r²SCAN is typically 0 to 15% below the measured edge of absorption, by our tests.", "With spin–orbit coupling a gap in r²SCAN is usually too narrow, so it needn't be nearer the real one than the gap without."], "structure": {"cell": {"a": 5.191, "c": 5.333}, "sites": [["Ga", "1a", 0, 0, 0], ["Ac", "1d", "1/3", "2/3", 0.5], ["W", "1e", "2/3", "1/3", 0], ["O", "6l", 0.3415, 0.0556, 0.2052]], "relaxed_in": "r²SCAN", "starting_structure": "a calculated one from the Alexandria database"}, "values": {"mean_charges_e": {"Ga": 2.03, "Ac": 2.44, "W": 3.16, "O": -1.27}, "mean_basin_volumes_Å3": {"Ga": 6.9, "Ac": 22.5, "W": 8.6, "O": 14.4}}, "ground_state": {"method": "r²SCAN", "program": "our DFT code", "energy_above_hull_meV_per_atom": 64, "magnetic_order": "none"}, "run_times": {"this_property": ["Our DFT code, r²SCAN single point with Bader charges (9 atoms, 7×7×7 k-mesh): 24 s on 4 vCPUs (Intel Xeon)."]}}